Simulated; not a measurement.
{"formula": "RbPN2", "space_group": "C2/c", "property": "band gap", "method": {"name": "HSE06, without phonons or spin–orbit coupling, but for the values that name the coupling", "program": "dft", "known_error": "In our tests on crystals other than halides to which it gave 4 to 6 eV, HSE06 missed 14 measured band gaps by 0.4 eV on average, nearly always too narrow, and 28 edges of absorption by as much, either way."}, "notes": ["Coordinates of k are in the reciprocal axes of the conventional cell."], "structure": {"cell": {"a": 6.329, "b": 10.586, "c": 4.519, "beta": 110.08}, "sites": [["Rb", "4e", 0, 0.1551, 0.25], ["P", "4e", 0, 0.5016, 0.25], ["N", "8f", 0.1472, 0.4198, 0.0732]], "relaxed_in": "r²SCAN", "starting_structure": "a calculated one from the Open Quantum Materials Database"}, "values": {"band_gap_eV": 4.64, "gap_type": "direct", "valence_top_at": "Γ", "conduction_bottom_at": "Γ", "least_direct_gap_eV": 4.64, "band_gap_with_spin_orbit_eV": 4.64}, "ground_state": {"method": "r²SCAN", "program": "dft", "energy_above_hull_meV_per_atom": 27, "band_gap_eV": 3.88, "magnetic_order": "none"}, "notes_on_the_results": {"notes": ["The valence bands are as high at a point near k = (0, 0.5, 0), to within 0.01 eV.", "Spin–orbit coupling doesn't change the gap in r²SCAN on this structure, and so is taken not to change HSE06's.", "The remaining notes are on the crystal's structure and ground state.", "The crystal lies 27 meV per atom above another structure of this formula, one from our own calculations in space group Cmce."]}, "run_times": {"this_property": ["HSE06 single point with band energies (8 atoms, 36 k-points, bands at 3 k-points): 4 s on 16 vCPUs (AMD EPYC).", "r²SCAN+SOC single point with band energies (8 atoms, 80 k-points, with a search for the band edges over many further k-points): 7 s on 16 vCPUs (Intel Xeon).", "Together these used 2.9 vCPU-minutes.", "Of these, the runs added for a study of the band edges with spin–orbit coupling (methods run: r²SCAN+SOC) used 1.9 vCPU-minutes.", "A calculation may also rest on runs that weren't added for it."]}}